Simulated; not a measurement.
{"series": "decomposition of an adsorbed fragment, as the site changes (reaction: SiH₂* → SiH* + H*; crystal: Si; face: (001)-2×1; cover of the other sites: none; strain: strained by −3.0% in its plane)", "what_changes": "the site", "about": "These values are gathered from the members' own records, and the series may have further members that aren't given here. A pair of members is compared in the methods that have both. The methods disagree on it if two put it in opposite orders, each by more than any stated margin, and it's otherwise too close to tell if one is within that margin. Signs are counted likewise. A percentage is null where the mean size is within the margin. Agreement between methods doesn't show that they're right.", "quantities": [{"quantity": "the barrier from the lowest earlier minimum on the surface to the saddle, in eV", "methods_and_checks": ["Plane-wave PAW DFT on slabs in the DFT code, with no zero-point terms. A learned potential proposed the structures, r²SCAN+rVV10 converged them, and any other method is a single point on those. This sort of step missed our check against measurements. Against a barrier that we estimated from the measured lifetime of SiH₃ on Si(001) and an assumed prefactor, with zero-point terms added and the lowest of our mechanisms, r²SCAN+rVV10 was 0.34 eV too low (36% of its size). On the same structures the error was 0.34 eV (37%) in HSE06-D3(BJ), 0.53 eV (56%) in rev-vdW-DF2, 0.40 eV (43%) in RPBE. RPBE has no dispersion term, so can put a state that dispersion binds, as it does a large adsorbed molecule, far too high. The methods' agreement is therefore also counted without it."], "members": [{"member": "bridging neighbouring atoms of two dimers in one row (Si and Si)", "note": "Its own record lists a doubt.", "r²SCAN+rVV10": 1.03, "HSE06-D3(BJ)": 1.06, "rev-vdW-DF2": 0.75, "RPBE": 0.78}, {"member": "bridging the two atoms of one dimer (Si and Si)", "note": "Its own record lists a doubt.", "r²SCAN+rVV10": 1.07, "HSE06-D3(BJ)": 1.18, "rev-vdW-DF2": 0.99, "RPBE": 1.03}], "agreement": {"margin": 0.03, "all methods but RPBE": {"on_each_member's_sign": {"agree": 2, "disagree": 0}, "on_each_pair's_order": {"agree": 1, "disagree": 0}}, "all methods": {"on_each_member's_sign": {"agree": 2, "disagree": 0}, "on_each_pair's_order": {"agree": 1, "disagree": 0}}, "HSE06-D3(BJ) against r²SCAN+rVV10": {"on_each_member's_sign": {"agree": 2, "disagree": 0}, "on_each_pair's_order": {"agree": 1, "disagree": 0}, "mean_difference": 0.07, "mean_absolute_difference_as_percent_of_the_mean_size": 6.7, "mean_absolute_difference_in_changes_between_members_as_percent_of_their_mean_size": 200.0}, "rev-vdW-DF2 against r²SCAN+rVV10": {"on_each_member's_sign": {"agree": 2, "disagree": 0}, "on_each_pair's_order": {"agree": 1, "disagree": 0}, "mean_difference": -0.18, "mean_absolute_difference_as_percent_of_the_mean_size": 17.1, "mean_absolute_difference_in_changes_between_members_as_percent_of_their_mean_size": 500.0}, "RPBE against r²SCAN+rVV10": {"on_each_member's_sign": {"agree": 2, "disagree": 0}, "on_each_pair's_order": {"agree": 1, "disagree": 0}, "mean_difference": -0.145, "mean_absolute_difference_as_percent_of_the_mean_size": 13.8, "mean_absolute_difference_in_changes_between_members_as_percent_of_their_mean_size": 525.0}}}, {"quantity": "the largest rise on the whole way from the reactants to the products, any desorption included, in eV", "methods_and_checks": ["Plane-wave PAW DFT on slabs in the DFT code, with no zero-point terms. A learned potential proposed the structures, r²SCAN+rVV10 converged them, and any other method is a single point on those. This sort of step missed our check against measurements. Against a barrier that we estimated from the measured lifetime of SiH₃ on Si(001) and an assumed prefactor, with zero-point terms added and the lowest of our mechanisms, r²SCAN+rVV10 was 0.34 eV too low (36% of its size). On the same structures the error was 0.34 eV (37%) in HSE06-D3(BJ), 0.53 eV (56%) in rev-vdW-DF2, 0.40 eV (43%) in RPBE. RPBE has no dispersion term, so can put a state that dispersion binds, as it does a large adsorbed molecule, far too high. The methods' agreement is therefore also counted without it."], "members": [{"member": "bridging neighbouring atoms of two dimers in one row (Si and Si)", "note": "Its own record lists a doubt.", "r²SCAN+rVV10": 1.03, "HSE06-D3(BJ)": 1.06, "rev-vdW-DF2": 0.75, "RPBE": 0.78}, {"member": "bridging the two atoms of one dimer (Si and Si)", "note": "Its own record lists a doubt.", "r²SCAN+rVV10": 1.07, "HSE06-D3(BJ)": 1.18, "rev-vdW-DF2": 0.99, "RPBE": 1.03}], "agreement": {"margin": 0.03, "all methods but RPBE": {"on_each_member's_sign": {"agree": 2, "disagree": 0}, "on_each_pair's_order": {"agree": 1, "disagree": 0}}, "all methods": {"on_each_member's_sign": {"agree": 2, "disagree": 0}, "on_each_pair's_order": {"agree": 1, "disagree": 0}}, "HSE06-D3(BJ) against r²SCAN+rVV10": {"on_each_member's_sign": {"agree": 2, "disagree": 0}, "on_each_pair's_order": {"agree": 1, "disagree": 0}, "mean_difference": 0.07, "mean_absolute_difference_as_percent_of_the_mean_size": 6.7, "mean_absolute_difference_in_changes_between_members_as_percent_of_their_mean_size": 200.0}, "rev-vdW-DF2 against r²SCAN+rVV10": {"on_each_member's_sign": {"agree": 2, "disagree": 0}, "on_each_pair's_order": {"agree": 1, "disagree": 0}, "mean_difference": -0.18, "mean_absolute_difference_as_percent_of_the_mean_size": 17.1, "mean_absolute_difference_in_changes_between_members_as_percent_of_their_mean_size": 500.0}, "RPBE against r²SCAN+rVV10": {"on_each_member's_sign": {"agree": 2, "disagree": 0}, "on_each_pair's_order": {"agree": 1, "disagree": 0}, "mean_difference": -0.145, "mean_absolute_difference_as_percent_of_the_mean_size": 13.8, "mean_absolute_difference_in_changes_between_members_as_percent_of_their_mean_size": 525.0}}}, {"quantity": "the reaction energy, in eV", "methods_and_checks": ["Plane-wave PAW DFT on slabs in the DFT code, with no zero-point terms. A learned potential proposed the structures, r²SCAN+rVV10 converged them, and any other method is a single point on those. This sort of step missed our check against measurements. Against a barrier that we estimated from the measured lifetime of SiH₃ on Si(001) and an assumed prefactor, with zero-point terms added and the lowest of our mechanisms, r²SCAN+rVV10 was 0.34 eV too low (36% of its size). On the same structures the error was 0.34 eV (37%) in HSE06-D3(BJ), 0.53 eV (56%) in rev-vdW-DF2, 0.40 eV (43%) in RPBE. RPBE has no dispersion term, so can put a state that dispersion binds, as it does a large adsorbed molecule, far too high. The methods' agreement is therefore also counted without it."], "members": [{"member": "bridging neighbouring atoms of two dimers in one row (Si and Si)", "note": "Its own record lists a doubt.", "r²SCAN+rVV10": -0.44, "HSE06-D3(BJ)": -0.42, "rev-vdW-DF2": -0.61, "RPBE": -0.51}, {"member": "bridging the two atoms of one dimer (Si and Si)", "note": "Its own record lists a doubt.", "r²SCAN+rVV10": 0.05, "HSE06-D3(BJ)": 0.13, "rev-vdW-DF2": 0.05, "RPBE": 0.1}], "agreement": {"margin": 0.03, "all methods but RPBE": {"on_each_member's_sign": {"agree": 2, "disagree": 0}, "on_each_pair's_order": {"agree": 1, "disagree": 0}}, "all methods": {"on_each_member's_sign": {"agree": 2, "disagree": 0}, "on_each_pair's_order": {"agree": 1, "disagree": 0}}, "HSE06-D3(BJ) against r²SCAN+rVV10": {"on_each_member's_sign": {"agree": 2, "disagree": 0}, "on_each_pair's_order": {"agree": 1, "disagree": 0}, "mean_difference": 0.05, "mean_absolute_difference_as_percent_of_the_mean_size": 20.4, "mean_absolute_difference_in_changes_between_members_as_percent_of_their_mean_size": 12.2}, "rev-vdW-DF2 against r²SCAN+rVV10": {"on_each_member's_sign": {"agree": 2, "disagree": 0}, "on_each_pair's_order": {"agree": 1, "disagree": 0}, "mean_difference": -0.085, "mean_absolute_difference_as_percent_of_the_mean_size": 34.7, "mean_absolute_difference_in_changes_between_members_as_percent_of_their_mean_size": 34.7}, "RPBE against r²SCAN+rVV10": {"on_each_member's_sign": {"agree": 2, "disagree": 0}, "on_each_pair's_order": {"agree": 1, "disagree": 0}, "mean_difference": -0.01, "mean_absolute_difference_as_percent_of_the_mean_size": 24.5, "mean_absolute_difference_in_changes_between_members_as_percent_of_their_mean_size": 24.5}}}]}